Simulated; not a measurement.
{"formula": "Na2NiRhO4", "space_group": "P2/m", "property": "relaxed structure and formation energy", "method": {"name": "r²SCAN+U (U = 2.4 eV on Ni)", "program": "dft", "known_error": "On oxides and halides with a U in our tests, it missed measured formation enthalpies by 0.03 eV per atom and volumes by 1% on average. Its competing phases and elements may have used any of our builds. Put on one zero, their energies agreed within 0.13 meV per atom in nine of ten, but about one magnetic run in fifty ended in another state."}, "notes": ["A learned potential took the relaxation's first steps, and DFT finished it. No distortion of lower symmetry was looked for, except any that an order of spins or orbitals brings, so the crystal may be unstable against one.", "The hull is built from a list of measured and predicted phases of these elements, in the same method. Most of those were relaxed by a learned potential and then loosely by DFT, which in a few left the potential's cell as it was.", "The energies of the metals with a U, and of O₂, F₂ and Cl₂, each have a shift that is fitted to measured formation enthalpies.", "The states at the Fermi level are averaged over about 0.1 eV.", "A label such as Na1 counts that element's sites, in the structure's order.", "The formation energy is relative to bcc Na, Ni's fitted energy, fcc Rh and O₂'s fitted energy.", "Our list of phases has no other structure of this formula, so none was compared.", "The calculation leaves out spin–orbit coupling, which is strong on Rh, and can change or remove the moments, and with them the order and any gap.", "r²SCAN+U can choose the wrong magnetic order, or give one to a crystal that really has none."], "caution": "Some of these results are doubtful; see the notes after them.", "values": {"formation_energy_eV_per_atom": -1.441, "energy_above_hull_meV_per_atom": 0, "band_gap_eV": 0.0, "states_at_fermi_level_per_eV_per_atom": 0.34, "unenhanced_sommerfeld_coefficient_mJ_per_K2_per_mol_of_atoms": 0.8, "density_g_per_cm3": 5.39, "volume_Å3_per_atom": 10.46, "magnetic_order": "ferrimagnetic", "kind_of_order_is_decided_in_this_method": true, "net_moment_μB_per_formula_unit": 1.0, "dimensions_of_bonding": 3, "is_polar": false, "nearest_neighbours_Å": {"Rh–O": 2.0, "Ni–O": 2.04, "Na–O": 2.3}, "neighbours": {"Na1": "6 O (4 at 2.34 and 2 at 2.41 Å) [NaO₆ octahedron, angles 81 to 99°]", "Na2": "6 O (2 at 2.30 and 4 at 2.35 Å) [NaO₆ octahedron, angles 80 to 100°]", "Ni": "6 O (4 at 2.04 and 2 at 2.11 Å) [NiO₆ octahedron, angles 82 to 98°]", "Rh": "6 O (2 at 2.00 and 4 at 2.04 Å) [RhO₆ octahedron, angles 83 to 97°]", "O1": "1 Rh at 2.00 Å, 2 Ni at 2.04 Å and 3 Na (2 at 2.35 and 1 at 2.41 Å)", "O2": "2 Rh at 2.04 Å, 1 Ni at 2.11 Å and 3 Na (1 at 2.30 and 2 at 2.34 Å)"}, "shortest_distances_of_other_pairs_Å": {"Na–Na": 3.05, "Ni–Ni": 3.05, "Rh–Rh": 3.05, "Ni–Rh": 3.05, "Na–Ni": 3.12, "Na–Rh": 3.12}, "lowest_mixture_of_other_formulas": [{"formula": "Na3Ni2RhO6", "space_group": "C2/m", "share_of_atoms": 0.6, "formation_energy_eV_per_atom": -1.426, "structure_is_from": "Alexandria"}, {"formula": "Na4NiRh3O8", "space_group": "R-3m", "share_of_atoms": 0.4, "formation_energy_eV_per_atom": -1.444, "structure_is_from": "Alexandria"}], "energy_above_that_mixture_meV_per_atom": -8}, "structure": {"cell": {"a": 5.29, "b": 3.05, "c": 5.491, "beta": 109.19}, "sites": [["Na", "1a", 0, 0, 0], ["Na", "1e", 0.5, 0.5, 0], ["Ni", "1f", 0, 0.5, 0.5], ["Rh", "1g", 0.5, 0, 0.5], ["O", "2m", 0.2397, 0, 0.6942], ["O", "2n", 0.2733, 0.5, 0.2924]], "relaxed_in": "r²SCAN+U (U = 2.4 eV on Ni)", "before_relaxation": {"source": "a calculated one from the Alexandria database", "space_group": "P2/m", "cell": {"a": 5.35, "b": 3.104, "c": 5.576, "beta": 109.15}, "sites": [["Na", "1a", 0, 0, 0], ["Na", "1e", 0.5, 0.5, 0], ["Ni", "1f", 0, 0.5, 0.5], ["Rh", "1g", 0.5, 0, 0.5], ["O", "2m", 0.2407, 0, 0.6956], ["O", "2n", 0.2738, 0.5, 0.2943]]}}, "notes_on_the_results": {"notes": ["Through its 6 O, Na1 shares edges with 6 Na, 4 Ni and 2 Rh, and corners with 6 Rh. Through its 6 O, Na2 shares edges with 6 Na, 2 Ni and 4 Rh, and corners with 6 Ni. Through its 6 O, Ni shares edges with 6 Na, 2 Ni and 4 Rh, and corners with 6 Na. Through its 6 O, Rh shares edges with 6 Na, 4 Ni and 2 Rh, and corners with 6 Na.", "The relaxed crystal is itself among the listed phases, one from Alexandria.", "Occupations of the d shells' natural orbitals, out of 1 for each spin, with U = 2.4 eV on Ni: Ni, majority 1.00 × 3, 0.99, 0.93 and minority 1.00 × 2, 0.99, 0.19, 0.15.", "The electrons with a U may settle in several states, and this is the lowest that a search found in this cell.", "The crystal comes out as a metal with its U, which suits insulators: a U favours moments, and an order of charges or orbitals that would open a gap can be missed."]}, "run_times": {"relaxation_and_ground_state": ["The learned potential PET-OMat, first guess at the structure, which DFT may not use (8 atoms): 10 s on 4 vCPUs (AMD EPYC).", "r²SCAN+U single point, 12 runs (8 atoms): from 4 s (240 k-points, light settings) to 8 s (240 k-points, spin-polarised, light settings) on 4 vCPUs (AMD EPYC), summing to 78 s.", "r²SCAN+U single point, 12 runs (spin-polarised): from 4 s (16 atoms, 120 k-points, light settings) to 23 s (16 atoms, 512 k-points) on 16 vCPUs, summing to 2.0 min.", "r²SCAN+U search for the lowest filling of the orbitals, 2 runs (8 atoms, 45 k-points, spin-polarised, light settings): 4 to 10 s each on 4 vCPUs (AMD EPYC).", "r²SCAN+U relaxation, 2 runs (spin-polarised): 12 s (16 atoms, 135 k-points, 6 steps) and 38 s (8 atoms, 420 k-points, 7 steps) on 16 vCPUs.", "r²SCAN+U single point (16 atoms, 120 k-points, spin-polarised, light settings): 26 s on 16 vCPUs (AMD EPYC).", "r²SCAN+U single point with band energies, 3 runs (8 atoms, 1,024 k-points, spin-polarised): from 9 s (bands at 33 k-points) to 14 s (bands at 702 k-points) on 16 vCPUs (AMD EPYC), summing to 33 s.", "Together these used 68 vCPU-minutes."]}}